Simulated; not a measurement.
{"formula": "Sc4TiAl5", "space_group": "P4/mmm", "property": "a calculation that gave no result", "of": {"calculation": "magnetocrystalline anisotropy", "settings": {"functional": "r2SCAN", "self-consistent": false}}, "method": {"name": "magnetocrystalline anisotropy, for the crystal as relaxed in r²SCAN", "program": "dft"}, "notes": ["The remaining notes are on the crystal's structure and ground state.", "r²SCAN can give a metal moments that are too large, or that the real one lacks, and can choose the wrong order."], "caution": "The crystal's structure or ground state is in some doubt; see the notes after the results.", "structure": {"cell": {"a": 3.368, "c": 16.353}, "sites": [["Sc", "2g", 0, 0, 0.1914], ["Sc", "2g", 0, 0, 0.3969], ["Ti", "1a", 0, 0, 0], ["Al", "1d", 0.5, 0.5, 0.5], ["Al", "2h", 0.5, 0.5, 0.0859], ["Al", "2h", 0.5, 0.5, 0.294]], "relaxed_in": "r²SCAN", "starting_structure": "a calculated one from the Alexandria database"}, "ground_state": {"method": "r²SCAN", "program": "dft", "energy_above_hull_meV_per_atom": 30, "magnetic_order": "antiferromagnetic", "kind_of_order_is_decided_in_this_method": false}, "notes_on_the_results": {"notes": ["The anisotropy is not settled, since the spins' response to spin–orbit coupling could not be solved.", "The remaining notes are on the crystal's structure and ground state.", "The magnetic order is undecided, since the lowest states are too close to rank with confidence."]}, "run_times": {"this_calculation": ["r²SCAN single point with force-theorem magnetic anisotropy, stopped by an error (20 atoms, 162 k-points, spin-polarised): 38 s on 16 vCPUs (AMD EPYC)."]}}